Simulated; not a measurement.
{"film": "amorphous InGaZnO₄", "defect": "two H in an oxygen vacancy", "method": "Plane-wave PAW DFT in VASP 6.6.1, with the potentials In_d, Ga_d_GW, Zn, O and H, at 450 eV, in a periodic amorphous cell of about 72 metal atoms, made self-consistent at the one k-point (¼, ¼, ¼). Each run begins with a rough one in PBEsol, which in a charged cell gives a BRMIX warning, as it starts from neutral atoms. Every run is a single point at a structure that r²SCAN relaxed in our DFT code, in a cell that a learned potential had quenched. A defect's structure is a minimum from a search about one site. It needn't be the lowest there, nor its charge the stable one. The cell has one defect for about 100 O, and a uniform background cancels any charge. Its O are matched to the perfect film's by the least movement, which also names any vacant site, and a distance from the defect is from the nearest of that site and its H. r²SCAN and LAK are meta-GGAs, and HSE06 is a screened hybrid. A shift is a core electron's binding energy, as XPS sees it, less its element's mean in the perfect cell. An initial-state shift has no hole, and is that of the depth of r²SCAN's 1s level, for the metals too. A shift with the hole comes from the cost in total energy of taking an electron from one atom's O 1s, In 3d, Ga 2p or Zn 2p shell and out of the cell, while the valence electrons relax, without spin, and the atoms and the other core electrons are held. That cost less the 1s level's depth is set against its mean over eight O, or two atoms of that metal, drawn at random from the perfect cell, and the difference is added to the initial-state shift. A defect's cell is aligned with the perfect one on the levels of the half of the atoms that lie furthest from the defect. The atoms described are any hydroxyl's O, the nearest metal to any H on metal and, where electrons are trapped, the nearby metal or pair of metals whose spheres gain most s electrons in r²SCAN. Beside an H, those must also match the metals that hold the electrons in our DFT code. If that leaves no O or no metal, the most changed one is added, which is that within 4 Å whose 1s level the defect moves most, up or down. In, Ga and Zn count as bonded to O within 2.65, 2.35 and 2.5 Å, and to H within 2.45, 2.2 and 2.25, and H to O within 1.3.", "film's_making": "The film is modelled by 8 cubic, periodic and stoichiometric cells of 168 atoms, with no surface and no hydrogen of their own. A learned potential cooled each from a melt, at 10 K/ps from 1,900 to 700 K, at no pressure. r²SCAN relaxed the cells to zero pressure, though a cube keeps a shear stress of about 1 GPa, and aged them: it put a vacancy (neutral, and +2) or a proton at each O, or a hydride beside each metal atom, relaxed, undid that and relaxed again, and kept any form that was over 0.04 eV lower with no O–O or metal–metal bond. A wider search can still find lower ones. A sputtered or ALD film isn't made so, and its structure may differ.", "known_errors": "An initial-state shift can have the wrong sign beside a defect: in our first 450 or so defects, r²SCAN's hole added 0.4 to 1.0 eV at a hydroxyl, and took 0.3 to 1.0 eV from a metal with trapped electrons, 0.2 ± 0.1 from a hydride's metal and 0.1 ± 0.2 from an O beside a vacancy. Beside a charged defect that was alone, with no free carriers, the shifts would be roughly 0.2 eV higher for each positive charge and lower for each negative one, which can be 100% of them, and that isn't added. The few drawn atoms leave the zero of the shifts with a hole unsure by about 0.04 eV, or 8% of a shift of 0.5 eV. In five defects' cells, a cutoff of 600 eV or four k-points moved r²SCAN's shifts by at most 0.01 eV, or 2% of their mean size. Between gases, such shifts were within about 5% of those of PySCF with all electrons, though each metal had only two or three gases. No larger cell was tried, and no second code has repeated a film.", "lab_check": "Against hydroxyls' measured O 1s shifts in eight crystalline hydroxides and oxyhydroxides, r²SCAN's were 14% (0.16 eV) off on average, mostly too small, which passes our bar of 25%. LAK's and HSE06's were 12% off. In amorphous InGaZnO₄, ZnGa₂O₄ and ZnAl₂O₄, seven separations of O 1s from a metal's line, less the same in that metal's own oxide, were 92% (0.23 eV) off in r²SCAN, which misses that bar, though the sources themselves scatter by 0.1 to 0.3 eV. The shifts of metal–metal bonds in GaSe and InSe had the right sign and were 33% too small, but are too few for a test. No shift at a vacancy or a hydride was checked.", "series": "XPS shifts: pairs of H in oxygen vacancies in amorphous InGaZnO₄", "cell": {"name": "cell 6, site 132", "atoms_with_no_defect": "In24 Ga24 Zn24 O96", "side_Å": 12.75, "film's_density_g/cm³": 5.84}, "charge": "+2", "hydrogen_is": "one H on metal and a hydroxyl", "metals_about_the_vacant_site_in_the_perfect_film": "GaZn3", "atoms_within_4_Å_of_the_defect_or_described_below,_by_their_numbers_in_this_cell,_xyz_in_Å": "the vacant site: 0.22 0.01 0.10; H 167: 0.00 0.00 0.00; H 168: 1.09 1.07 1.90; O 86: 1.96 1.37 2.23; Zn 71: -1.39 -0.91 -0.07; Zn 63: 0.18 0.61 -1.60; O 112: -0.86 1.11 2.59; Zn 48: 1.43 2.90 3.45; Zn 54: 2.11 -0.33 3.81; Ga 34: 3.55 1.19 1.11; Zn 55: 1.88 -1.84 1.04; O 98: 0.93 -1.47 2.66; Ga 45: -1.12 2.53 1.36; O 150: 0.23 3.26 0.40; O 132: 0.12 -0.91 -2.77; O 117: -1.34 1.77 -2.12; O 75: -2.49 1.74 0.41; O 134: -1.25 -2.69 -0.97; O 137: 3.50 -0.66 0.82; O 81: 1.42 2.08 -2.03; O 93: 1.68 -2.80 -0.67; O 125: -3.00 -0.50 -1.17; O 72: -2.51 -1.57 1.42; In 19: -1.16 -1.11 2.95; O 158: 1.05 0.35 5.21; O 114: -0.20 2.96 4.50; Ga 41: -2.95 1.35 -1.31; O 76: 3.54 1.98 -0.54; Ga 27: -1.46 1.58 4.37; O 164: 4.53 2.24 2.28; O 121: 4.04 -0.33 3.74; Zn 70: 3.09 0.94 -2.14; O 165: 2.80 2.66 4.93; O 83: 2.01 4.70 2.89; In 22: -1.92 -1.75 -2.88; In 20: 1.85 -2.00 -2.81", "atoms": [{"line": "O 1s of atom 86", "is": "a hydroxyl's O", "neighbours_(and_how_many_O_each_metal_has)": "Ga at 1.96 Å (4 O), Zn at 2.03 Å (4 O), Zn at 2.32 Å (4 O); H at 0.974 Å", "from_the_defect_Å": 0.97, "in_the_perfect_film": "Ga at 1.87 Å (4 O), Zn at 1.96 Å (4 O), Zn at 2.14 Å (4 O), Ga at 2.24 Å (5 O)", "moved_from_there_Å": 0.19, "initial-state_shift_in_r²SCAN_eV": 1.31, "of_which_the_change_from_the_perfect_film_eV": 1.14, "shift_with_the_hole_eV": {"r²SCAN": 2.0, "LAK": 2.15, "HSE06": 2.01}}, {"line": "Zn 2p of atom 71", "is": "the nearest metal to an H on metal", "neighbours": "O at 1.98, 2.00 and 2.00 Å; H at 1.66 Å; nearest metal Zn at 2.66 Å", "from_the_defect_Å": 1.66, "in_the_perfect_film": "O at 1.94, 1.99, 1.99 and 1.99 Å; nearest metal Zn at 2.93 Å", "moved_from_there_Å": 0.12, "initial-state_shift_in_r²SCAN_eV": 0.86, "of_which_the_change_from_the_perfect_film_eV": 0.67, "shift_with_the_hole_eV": {"r²SCAN": 0.44, "LAK": 0.45, "HSE06": 0.45}}], "other_atoms_within_4_Å": {"columns": "the atom (and its neighbours), its distance from the defect in Å, its initial-state shift in r²SCAN, and the change in that from the perfect film, in eV", "rows": ["Zn 63 (3 O and 1 H, was 4 O) 1.72 0.84 0.70", "O 112 (InGa2) 2.07 -0.03 0.26", "Zn 48 (4 O) 2.42 0.19 0.23", "Zn 54 (4 O) 2.58 0.04 0.36", "Ga 34 (4 O) 2.58 0.54 0.33", "Zn 55 (4 O) 2.65 0.52 0.32", "O 98 (InZn3) 2.66 0.43 0.35", "Ga 45 (4 O, was 5 O) 2.70 0.06 -0.04", "O 150 (In2Ga, was In2Ga2) 2.79 -0.09 0.00", "O 132 (In2Zn) 2.91 -0.34 0.01", "O 117 (In2GaZn) 3.07 0.46 0.08", "O 75 (Ga2Zn) 3.07 -0.44 0.10", "O 134 (In2GaZn) 3.12 -0.38 -0.05", "O 137 (InGaZn2) 3.15 0.85 0.14", "O 81 (InGaZn3) 3.21 0.44 0.22", "O 93 (In2GaZn) 3.26 0.56 0.04", "O 125 (In2GaZn) 3.26 0.08 -0.03", "O 72 (In3Zn) 3.28 0.15 0.12", "In 19 (5 O) 3.31 0.12 0.27", "O 158 (GaZn2) 3.39 -0.56 0.18", "O 114 (GaZn2) 3.47 -0.34 0.20", "Ga 41 (4 O) 3.50 -0.18 -0.09", "O 76 (Ga2Zn) 3.57 0.29 0.19", "Ga 27 (5 O) 3.59 0.02 0.14", "O 164 (InGa2Zn) 3.65 0.51 0.09", "O 121 (InZn3) 3.75 0.10 0.20", "Zn 70 (4 O) 3.76 0.51 0.07", "O 165 (InGaZn2) 3.83 -0.03 0.06", "O 83 (In2Zn2) 3.88 0.52 0.07", "In 22 (6 O) 3.88 -0.12 -0.06", "In 20 (5 O) 3.89 0.31 0.00"]}, "initial-state_shifts_in_r²SCAN_of_the_cell's_94_O_other_than_a_hydroxyl's": {"mean_change_from_the_perfect_film_of_the_19_within_4_Å_eV": 0.12, "greatest_eV": {"here": 0.85, "at_the_same_sites_in_the_perfect_film": 0.78}, "number_over_+0.8_eV": {"here": 2, "at_the_same_sites_in_the_perfect_film": 0}}, "rough_addition_to_the_shifts_beside_the_defect_if_it_were_alone,_with_no_background_or_free_carriers,_as_a_point_charge_in_the_film's_calculated_static_permittivity_eV": 0.4, "mean_seconds_for_one_hole_on_16_vCPUs,_with_the_last_two_starting_from_r²SCAN's_orbitals": {"the start in PBEsol": 230, "r²SCAN": 434, "LAK": 525, "HSE06": 3069}, "run_times": ["r²SCAN ground state, with core levels and field gradients, in VASP, 2 runs (168 to 169 atoms): 497 to 807 s each on 16 vCPUs (AMD EPYC, Intel Xeon).", "single points with a core hole in r²SCAN, then LAK, then HSE06, in VASP, 2 runs (169 atoms): 3,623 to 4,898 s each on 16 vCPUs (AMD EPYC, Intel Xeon).", "LAK ground state, with core levels and field gradients, in VASP (169 atoms): 829 s on 16 vCPUs (AMD EPYC).", "HSE06 ground state, with core levels and field gradients, in VASP (169 atoms): 2,615 s on 16 vCPUs (Intel Xeon)."]}